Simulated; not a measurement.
{"formula": "CsIn(HPO4)2", "space_group": "P2_1/c", "property": "band gap", "method": {"name": "HSE06, without phonons or spin–orbit coupling, but for the values that name the coupling", "program": "dft"}, "structure": {"cell": {"a": 5.347, "b": 9.208, "c": 14.815, "beta": 94.25}, "sites": [["Cs", "4e", 0.2371, 0.0022, 0.3908], ["In", "4e", 0.2533, 0.5377, 0.351], ["H", "4e", 0.237, 0.2079, 0.0467], ["H", "4e", 0.3326, 0.7043, 0.1746], ["P", "4e", 0.2118, 0.6525, 0.5614], ["P", "4e", 0.2693, 0.2411, 0.6917], ["O", "4e", 0.0625, 0.1543, 0.2128], ["O", "4e", 0.067, 0.1236, 0.9261], ["O", "4e", 0.2377, 0.0907, 0.7314], ["O", "4e", 0.2505, 0.6828, 0.4624], ["O", "4e", 0.2551, 0.2064, 0.5855], ["O", "4e", 0.2824, 0.6959, 0.1088], ["O", "4e", 0.3785, 0.5344, 0.6038], ["O", "4e", 0.4685, 0.6987, 0.2799]], "relaxed_in": "r²SCAN", "starting_structure": "a measured one from the Crystallography Open Database"}, "values": {"band_gap_eV": 6.16, "gap_type": "direct", "valence_top_at": "Γ", "conduction_bottom_at": "Γ", "least_direct_gap_eV": 6.16, "band_gap_with_spin_orbit_eV": 6.17}, "ground_state": {"method": "r²SCAN", "program": "dft", "energy_above_hull_meV_per_atom": 0, "band_gap_eV": 4.98, "magnetic_order": "none"}, "notes_on_the_results": {"notes": ["The gap with spin–orbit coupling is HSE06's, plus the 0.01 eV that the coupling adds to the gap in r²SCAN on this structure."], "on_the_method": {"known_error": "In our tests on 19 crystals other than halides to which it gave over 6 eV, HSE06 missed the measured gap, mostly an edge of absorption, by 0.65 eV on average, and was usually too narrow."}}, "run_times": {"this_property": ["HSE06 single point with band energies (56 atoms, 8 k-points, bands at 4 k-points): 51 s on 32 vCPUs (Intel Xeon).", "r²SCAN+SOC single point with band energies (56 atoms, 16 k-points, with a search for the band edges over many further k-points): 29 s on 16 vCPUs (AMD EPYC).", "Together these used 35 vCPU-minutes.", "Of these, the runs added for a study of the band edges with spin–orbit coupling (methods run: r²SCAN+SOC) used 7.7 vCPU-minutes.", "A calculation may also rest on runs that weren't added for it."]}}